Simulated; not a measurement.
{"formula": "SnO", "space_group": "P4/nmm", "property": "a dopant's or impurity's charge states, levels and formation energy", "of": {"defect": "Zr on Sn's site"}, "series": ["Guests on Sn's site in SnO (P4/nmm)", "Zr on Sn's site in different crystals"], "results": {"r²SCAN+rVV10": {"method": {"name": "r²SCAN+rVV10 supercell at one k-point, searched from several starting structures in PBEsol, corrected for its size, and set against HSE06's band edges, with the energies of the states that are stable or nearly so from a larger supercell of 100 atoms at four k-points", "program": "VASP 6.6.1 for the supercells and the alignment of the band edges, and our DFT code for the host's permittivities, gap in HSE06 and competing phases, with our own scripts for the search, the relaxations and the size correction", "known_error": "As it's run here, against 33 measured levels of 4d and 5d metals on a site (21 in Si or Ge), this method was 0.18 eV off on average, or 14% of the gap (35% at worst), and mostly too high, where guessing mid-gap is 26% off. Any that it didn't find in the gap (5) count as at its edge. That passed our mark. For impurities of all sorts it missed our pass mark in Ge, since it lacked over a fifth of the levels and it often mistook the change from one guest to another: 29 levels were 24% of the gap off on average, and mostly too high. The tests of the method as it's run here weren't blind: the calculation, and our rules for which values count, were refined after results on those cases had been seen, though nothing was fitted to them. Formation energies were checked only for 8 interstitial 3d metals in Si, and were 0.43 eV (16%) from measured ones on average, and mostly too low.", "formation_energies": "They are VASP's, all raised by 0.04 eV, which is our DFT code's difference from it on single points at a charge of +1, each with its own elements. That is because VASP's PAW files here are lighter."}, "values": {"host_band_gap_in_HSE06_eV": 0.27, "stable_charges": [1, 0], "further_charges_may_be_stable": true, "transition_levels": [{"charges": "+1/0", "above_valence_band_eV": null, "below_conduction_band_eV": null}], "formation_energy_with_fermi_level_at_valence_band_top_eV": {"+2": 2.99, "+1": 2.9, "0": null}, "formation_energy_with_fermi_level_in_mid_gap_eV": 3.04, "growth_for_these_energies": {"favours_the_defect": "most", "chemical_potentials_from_elements_at_0_K_eV": {"Zr": -5.56, "Sn": 0.0}, "in_equilibrium_with": ["the phases into which the crystal would decompose, in its place", "solid SnO₂ from the Materials Project", "solid ZrO₂ from the Materials Project"]}, "unpaired_electrons": {"+1": 1}}, "bader_charges": {"method": "Bader's partition of r²SCAN+rVV10's density in our DFT code, on VASP's structures and spins, in units of e. They are usually much smaller than formal charges.", "by_the_cell's_charge": {"+1": {"guest": 2.11, "atom_that_it_replaces": 1.33, "nearest_neighbours": [{"element": "O", "count": 4, "mean_charge": -1.34, "in_the_perfect_crystal": -1.33}]}}}, "second_code": {"method": "Our DFT code repeated the stable states in r²SCAN+rVV10 as single points on VASP's structures and spins, with its own PAW files and its own energies of the elements. It then searched each for a lower electronic state, with the spin free and the atoms held. The structures, the band edges, any change in a larger supercell and any hydrogen-like estimate are taken from the first calculation, so those aren't checked.", "formation_energy_from_the_elements_in_mid_gap": {"VASP_eV": -2.56, "dft_eV": -2.52, "difference_as_percent": 1.3}, "search_by_charge": {"+1": "It found no state more than 0.05 eV lower."}}}, "HSE06": {"method": {"name": "HSE06 supercell at one k-point, with the atoms relaxed from where r²SCAN+rVV10 left them after a search in PBEsol, and corrected for its size, with r²SCAN+rVV10's changes of energy in a larger supercell of 100 atoms at four k-points", "program": "Our DFT code, after the semilocal runs in VASP 6.6.1, with our own scripts for the search, the relaxations and the size correction", "known_error": "As it's run here, against 33 measured levels of 4d and 5d metals on a site (21 in Si or Ge), this method was 0.12 eV off on average, or 10% of the gap (32% at worst), and mostly too high, where guessing mid-gap is 26% off. Any that it didn't find in the gap (6) count as at its edge. That passed our mark. For impurities of all sorts it missed our pass mark in Ge, since it lacked over a fifth of the levels and it often mistook the change from one guest to another: 30 levels were 24% of the gap off on average, and mostly too high. The tests of the method as it's run here weren't blind: the calculation, and our rules for which values count, were refined after results on those cases had been seen, though nothing was fitted to them."}, "values": {"host_band_gap_eV": 0.33, "stable_charges": [1, 0], "further_charges_may_be_stable": true, "transition_levels": [{"charges": "+1/0", "above_valence_band_eV": null, "below_conduction_band_eV": null}]}}, "DD-RSH-CAM": {"method": {"name": "DD-RSH-CAM supercell at one k-point, with the atoms relaxed from where r²SCAN+rVV10 left them after a search in PBEsol, and corrected for its size, with r²SCAN+rVV10's changes of energy in a larger supercell of 100 atoms at four k-points", "program": "Our DFT code, after the semilocal runs in VASP 6.6.1, with our own scripts for the search, the relaxations and the size correction", "known_error": "As it's run here, against 31 measured levels of 4d and 5d metals on a site (21 in Si or Ge), this method was 0.17 eV off on average, or 13% of the gap (32% at worst), and mostly too high, where guessing mid-gap is 25% off. Any that it didn't find in the gap (6) count as at its edge. That passed our mark. It gave no value for 2 more. For impurities of all sorts it missed our pass mark in Ge, since it lacked over a fifth of the levels and it often mistook the change from one guest to another: 30 levels were 23% of the gap off on average, and mostly too high. The tests of the method as it's run here weren't blind: the calculation, and our rules for which values count, were refined after results on those cases had been seen, though nothing was fitted to them."}, "values": {"host_band_gap_eV": 0.56, "stable_charges": [2, 1, 0], "further_charges_may_be_stable": true, "transition_levels": [{"charges": "+2/+1", "above_valence_band_eV": 0.27}, {"charges": "+1/0", "above_valence_band_eV": null, "below_conduction_band_eV": null}], "capture_of_a_carrier": {"charge_before": 2, "captures": "electron", "relaxation_energy_eV": 0.28, "mean_phonon_energy_meV": 56, "huang_rhys_factor": 5.1, "classical_barrier_to_nonradiative_capture_eV": 0.0, "emission_peak_if_radiative_eV": null, "emission_width_at_300_K_eV": null}}}}, "formation_energy_from_the_elements_in_mid_gap": {"about": "The guest comes from its element at 0 K, and any atom that it replaces returns to its own, so no compound limits their chemical potentials. The Fermi level is in the middle of HSE06's gap, and each method has its own lowest charge there. The elements have r²SCAN's structures and magnetic orders in each method, but for weak moments and moves worth under 0.05 eV, and any change that r²SCAN found in a larger supercell is added in each. Unless it's noted otherwise, the r²SCAN and rev-vdW-DF2 values are VASP's, shifted by our DFT code's difference from it on single points in r²SCAN. The HSE06 value comes from the same code and supercells as its levels, with no dispersion forces. The rev-vdW-DF2 value comes from single points in VASP on r²SCAN's structures and spins, at each charge within 0.5 eV of the lowest in r²SCAN. HSE06's and rev-vdW-DF2's formation energies haven't been checked against measurements.", "r²SCAN+rVV10": {"program": "VASP, shifted towards our DFT code", "charge": 1, "energy_eV": -2.52}, "HSE06": {"no_value": "It isn't settled in this method."}, "rev-vdW-DF2": {"program": "VASP, shifted towards our DFT code", "charge": 1, "energy_eV": -2.1}, "agreement": {"on_the_sign": "they agree", "spread_eV": 0.42, "spread_as_percent_of_the_mean_size": 18}}, "explaining_quantities": {"about": "These are for the first supercell, and the charges that came out stable, except those whose energy is only an estimate. Each functional relaxes from the last one's structure, and stops once it's predicted to gain under 8 meV more (16 in r²SCAN, after its first step), so distances may be a few hundredths of an Å off its own minimum, or still the last one's. One k-point can split bonds that should be equal, by as much as 6% for a soft centre in a narrow gap, and so a splitting of that size doesn't show a real distortion. A guest's move off its site may be false too. Orbitals are Kohn–Sham ones at the supercell's one k-point, which misses the band edges, and count from that functional's own valence-band top with no correction for the cell's charge, so they aren't transition levels. The nearest atoms needn't all be bonded.", "host_band_edges_on_r²SCAN+rVV10's_structure_with_the_mean_potentials_aligned": {"r²SCAN+rVV10": {"valence_band_top_eV": 0.0, "conduction_band_bottom_eV": 0.03}, "HSE06": {"valence_band_top_eV": -0.16, "conduction_band_bottom_eV": 0.11}}, "host_static_permittivity_in_r²SCAN_principal_values": [12.6, 22.2, 22.2], "r²SCAN+rVV10": {"moments_and_shares": "within VASP's atomic spheres", "nearest_atoms_of_the_replaced_atom_Å": {"O": [2.22, 2.22, 2.22, 2.22]}, "by_charge": {"+1": {"nearest_atoms_Å": {"O": [2.07, 2.07, 2.08, 2.09]}, "guest_off_its_site_Å": 0.19, "largest_move_of_a_host_atom_Å": 0.1, "the_cell's_moment_μB": 1, "moment_on_the_guest_μB": 0.32, "highest_filled_orbital": {"eV": 0.0, "percent_on_the_guest": 38}, "lowest_empty_orbital": {"eV": 0.81, "percent_on_the_guest": 15}}}}, "HSE06": {"moments_and_shares": "Hirshfeld's and Voronoi's, in our DFT code", "nearest_atoms_of_the_replaced_atom_Å": {"O": [2.21, 2.21, 2.21, 2.21]}, "by_charge": {"+2": {"is_settled": false, "nearest_atoms_Å": {"O": [2.03, 2.03, 2.04, 2.04]}, "guest_off_its_site_Å": 0.16, "largest_move_of_a_host_atom_Å": 0.16, "the_cell's_moment_μB": 0, "highest_filled_orbital": {"eV": -0.58, "percent_on_the_guest": 3}, "lowest_empty_orbital": {"eV": 0.79, "percent_on_the_guest": 32}}, "+1": {"is_settled": false, "nearest_atoms_Å": {"O": [2.05, 2.05, 2.06, 2.06]}, "guest_off_its_site_Å": 0.23, "largest_move_of_a_host_atom_Å": 0.1, "the_cell's_moment_μB": 1, "moment_on_the_guest_μB": 0.48, "highest_filled_orbital": {"eV": 0.04, "percent_on_the_guest": 36}, "lowest_empty_orbital": {"eV": 1.17, "percent_on_the_guest": 14}}}}, "DD-RSH-CAM": {"moments_and_shares": "Hirshfeld's and Voronoi's, in our DFT code", "nearest_atoms_of_the_replaced_atom_Å": {"O": [2.2, 2.2, 2.2, 2.2]}, "by_charge": {"+2": {"nearest_atoms_Å": {"O": [2.02, 2.03, 2.03, 2.03]}, "guest_off_its_site_Å": 0.16, "largest_move_of_a_host_atom_Å": 0.16, "the_cell's_moment_μB": 0, "highest_filled_orbital": {"eV": -0.56, "percent_on_the_guest": 4}, "lowest_empty_orbital": {"eV": 0.99, "percent_on_the_guest": 33}}, "+1": {"nearest_atoms_Å": {"O": [2.04, 2.04, 2.05, 2.05]}, "guest_off_its_site_Å": 0.24, "largest_move_of_a_host_atom_Å": 0.09, "the_cell's_moment_μB": 1, "moment_on_the_guest_μB": 0.49, "highest_filled_orbital": {"eV": 0.03, "percent_on_the_guest": 37}, "lowest_empty_orbital": {"eV": 1.38, "percent_on_the_guest": 16}}}}}, "structure": {"host": {"relaxed_in": "r²SCAN+rVV10", "relaxed_by": "our DFT code", "origin_choice": 2, "cell": {"a": 3.795, "c": 4.767}, "sites": [["Sn", "2c", 0.25, 0.25, 0.2403], ["O", "2a", 0.75, 0.25, 0]], "starting_structure": "a measured one from the Crystallography Open Database"}, "defect_in_r²SCAN+rVV10": {"supercell_vectors_Å": [[7.589, -3.795, 4.767], [3.795, 7.589, -4.767], [-3.795, 7.589, 4.767]], "the_16_nearest_atoms_from_the_guest_by_charge_Å": {"+1": [["O", 1.88, -0.02, -0.89], ["O", -1.87, 0.03, -0.89], ["O", 0.03, 1.89, -0.87], ["O", -0.02, -1.89, -0.88], ["Sn", 1.92, 1.92, -2.12], ["Sn", -1.92, 1.94, -2.12], ["Sn", 1.93, -1.93, -2.12], ["Sn", -1.94, -1.93, -2.11], ["Sn", -1.83, -1.81, 2.65], ["Sn", 1.84, 1.84, 2.65], ["Sn", 1.81, -1.85, 2.66], ["Sn", -1.84, 1.84, 2.65], ["Sn", 3.85, 0.0, 0.2], ["Sn", -3.86, 0.03, 0.19], ["Sn", 0.0, -3.87, 0.17], ["Sn", 0.03, 3.88, 0.16]]}}}, "notes": {"on all the methods": ["Charges from +2 to 0 were calculated, in a supercell of 48 atoms whose images lie 9.7 Å apart. There, at one mean-value k-point, away from Γ, VASP relaxed 19 defect structures with PBEsol, and then, with r²SCAN+rVV10, the best at each charge that the defect held. A relaxation stops, often at its first step in the second functional, once it is predicted to gain under 4 meV more in the first or 8 meV in the second (16 after its first step), and that gain is counted. One that runs out of steps may have up to 50 meV left. The size correction (after Kumagai and Oba) uses a static permittivity of 13 to 22 by axis. That permittivity may not be converged. Of the structures in PBEsol, 12 began from random distortions, at charges of +2, +1 and 0. Where PBEsol left other forms near the best there, the lowest few were relaxed in r²SCAN+rVV10 too. That stage found no clearly lower state that is counted.", "Only the nearest neighbours are listed, so longer bonds may be left out.", "Every value leaves out spin–orbit coupling.", "The host was relaxed with its symmetry kept. On a coarser k-mesh that both codes took, VASP's gap with the supercell's PAW files differs from our DFT code's in HSE06 by +0.017 eV (+6.2%), and in DD-RSH-CAM by +0.030 eV (+8.4%).", "DD-RSH-CAM's share of exact exchange comes from the electronic permittivity in r²SCAN, and wasn't made self-consistent. Fitted to the screening in the random-phase approximation on r²SCAN's bands, its inverse range is 1.30 Å⁻¹.", "The search can still miss a lower structure. In 91 settled defects of a random sample, twelve further random starting structures at each charge that they held lowered the least energy at some Fermi level by over 0.1 eV in 11, in r²SCAN's first supercell. The median of those falls was 0.4 eV (17% of the gap), and the largest 1.9 eV. Counting unstable charges too, 27 of 424 states fell by over 0.1 eV. This record's values include no such further random structures.", "To scale any error here, 0.1 eV is 37% of this crystal's gap in HSE06. The tests and other runs of ours that the methods' notes cite mostly used earlier builds of the programs."], "on r²SCAN+rVV10": ["Aligned by the mean electrostatic potential, HSE06's valence-band top lies 0.16 eV below r²SCAN+rVV10's, and its conduction-band bottom 0.08 eV above r²SCAN+rVV10's, whose gap is 0.03 eV with the supercell's settings. Since its bands meet or nearly do, r²SCAN+rVV10's edges needn't be the same states as HSE06's, so whatever rests on them is rough. Unless it is said below, a deep level stays put while those edges move, so its depth changes by that edge's shift.", "With r²SCAN+rVV10, VASP also relaxed the states that are stable or nearly so in a larger supercell, of 100 atoms whose images lie 12.3 Å apart, and corrected them likewise. That changed their energies by +0.05 eV at +2 and +0.08 eV at +1. In that cell they and the perfect crystal were last relaxed with four k-points in place of one, which by itself changed their energies by up to 0.01 eV, except that a state with a trapped or a widely spread carrier kept one, and takes that change from a state without it. The results include those changes, while the structures are the first cell's. Any other charge takes the change of the nearest one that was repeated. Counting from the valence-band top, the first cell alone gave (+1/0) not settled.", "Where one more hole or electron leaves the structure and the other spins much as they were, the number of such carriers that are taken to move with their band edge grows by at most one, and beyond the stable charges it doesn't fall. ", "The level (+1/0) isn't given: a further electron may well be held like the one before it, but this method can't show how deeply. It isn't known whether the defect can turn negative.", "At a charge of +1, with one unpaired electron and 54% of the atoms' spin on one Zr, it has 4 O at 2.08 Å, where Sn had 4 O at 2.22 Å.", "These energies put the crystal 40 meV per atom above its competing phases of other formulas, so it is taken as level with them, which narrows the chemical potentials' range or fixes them.", "Where Zr has a partly filled d or f shell, its levels are less sure, since r²SCAN misplaces such a shell.", "These further numbers aren't settled. By r²SCAN+rVV10's own states, at +2, +1 and 0, (+1/0) lies 0.45 eV inside the conduction band.", "These numbers aren't settled, and are only for information. With the Fermi level at the valence-band top, the formation energy came out at 3.16 eV or less at a charge of 0. A bound isn't a run's energy, but that of the next charge with a weakly bound carrier added.", "O₂ is taken as no richer than at 1000 K and 1 bar, and all else is at 0 K.", "At a charge of +2, where it isn't stable, the last carriers may be the band's own, which only so small a cell holds near the defect.", "The chemical potentials rest on energies at 0 K in r²SCAN+rVV10, by our DFT code, of the elements, the host and any competing phases, each relaxed within its symmetry and searched for lower magnetic states in small cells. Those phases were picked from lists of known and predicted crystals by earlier calculations and learned potentials' estimates, so one may have been missed. Unmeasured cells that seem to be only the host with a little of the guest weren't counted."], "on HSE06": ["Our DFT code then relaxed the perfect cell and three of the defect's structures in HSE06, on the same lattice but without dispersion forces. The perfect cell's atoms moved by up to 0.02 Å, which gained 0.05 eV, and the defect's structures were given the same moves beforehand. The valence-band top and the gap of 0.33 eV are HSE06's by our DFT code for the crystal's own cell, whose atoms were relaxed likewise, but on a k-mesh and with its symmetry kept. That widened the gap by 0.06 eV.", "A charge of +2 isn't counted, since its last carriers may belong to the host, and stay near the defect only in so small a cell. But it may be a real state of the defect.", "At each structure's end our DFT code searched for a lower electronic state, with the net spin free. The atoms were held in that search, so it can miss a state that is lower only once they have moved. For the states that count it found none more than 0.03 eV lower.", "With r²SCAN+rVV10, VASP also relaxed the states that are stable or nearly so in a larger supercell, of 100 atoms whose images lie 12.3 Å apart, and corrected them likewise. That changed their energies by +0.05 eV at +2 and +0.08 eV at +1. In that cell they and the perfect crystal were last relaxed with four k-points in place of one, which by itself changed their energies by up to 0.01 eV, except that a state with a trapped or a widely spread carrier kept one, and takes that change from a state without it. HSE06 wasn't run in that cell, and its energies at those charges are given the same changes. Any other charge takes the change of the nearest one that was repeated.", "As the Fermi level rises through the gap, the defect's charge seems to go from +2 to +1, then 0. (+2/+1) isn't settled, and came out 0.17 eV above the valence-band top and 0.16 eV below the conduction-band bottom. (+1/0) isn't settled: at a charge of 0, a further electron may well be held like the one before it, but this method can't show by how much. It isn't known whether the defect can turn negative.", "Counting from the valence-band top, the study from r²SCAN+rVV10's energies, in HSE06's gap of 0.27 eV on r²SCAN's structure, has (+1/0) not settled.", "At a charge of +2, it has 4 O at 2.04 Å, where Sn had 4 O at 2.21 Å. At a charge of +1, with one unpaired electron and 48% of the atoms' spin on one Zr, it has 4 O at 2.05 Å, where Sn had 4 O at 2.21 Å.", "The defect's own relaxation in HSE06 gained 0.01 eV at +2, 0.02 eV at +1 and 0.02 eV at 0.", "The following capture's numbers are only for information, and aren't settled, since one of its two states isn't counted as stable. At a charge of +1 the defect can capture a hole from the valence-band top, which frees 0.17 eV. The atoms then move, by 1.9 amu^½ Å in mass-weighted distance, and give 0.29 eV to phonons, which is more than that, so it gives off no light. Of that relaxation, 0.16 eV is the correction for the cell's size, mostly for the ions' polarisation beyond it. The motion and its forces are only those within the cell. By the forces that set off that motion, the phonons' mean energy is 53 meV, and so the Huang–Rhys factor is 5.5. The two states' parabolas cross 0.01 eV up, which is the classical barrier to capture without light. Any error in HSE06's gap passes into these energies.", "Where Zr has a partly filled d or f shell, its levels are less sure, since its starting structures and spins come from semilocal functionals, and a hybrid too can misplace such a shell. That near the valence-band top, and at so high a charge, (+2/+1) may not lie in the gap at all, given the error of the correction for the cell's size.", "These further numbers aren't settled. By HSE06's own states, at +2, +1 and 0, (+1/0) lies 0.42 eV inside the conduction band."], "on DD-RSH-CAM": ["Our DFT code then relaxed the perfect cell and three of the defect's structures in DD-RSH-CAM, on the same lattice but without dispersion forces. The perfect cell's atoms moved by up to 0.03 Å, which gained 0.26 eV, and the defect's structures were given the same moves beforehand. The valence-band top and the gap of 0.56 eV are DD-RSH-CAM's by our DFT code for the crystal's own cell, whose atoms were relaxed likewise, but on a k-mesh and with its symmetry kept. That widened the gap by 0.20 eV. DD-RSH-CAM's share of exact exchange falls from 100% at short range to 13% at long range, which is the inverse of the crystal's electronic permittivity, and is half way between at 0.4 Å.", "The study in r²SCAN doesn't give +2 as a stable charge. In the hybrid, our test of the orbitals doesn't show the last carriers there to be the band's own. They may still lie largely on the host's atoms, so that charge is less sure.", "At each structure's end our DFT code searched for a lower electronic state, with the net spin free. The atoms were held in that search, so it can miss a state that is lower only once they have moved. For the states that count it found none more than 0.03 eV lower.", "With r²SCAN+rVV10, VASP also relaxed the states that are stable or nearly so in a larger supercell, of 100 atoms whose images lie 12.3 Å apart, and corrected them likewise. That changed their energies by +0.05 eV at +2 and +0.08 eV at +1. In that cell they and the perfect crystal were last relaxed with four k-points in place of one, which by itself changed their energies by up to 0.01 eV, except that a state with a trapped or a widely spread carrier kept one, and takes that change from a state without it. DD-RSH-CAM wasn't run in that cell, and its energies at those charges are given the same changes. Any other charge takes the change of the nearest one that was repeated.", "As the Fermi level rises through the gap, the defect's charge goes from +2 to +1, then 0. (+2/+1) lies 0.27 eV above the valence-band top and 0.29 eV below the conduction-band bottom. (+1/0) isn't settled: at a charge of 0, a further electron may well be held like the one before it, but this method can't show by how much. It isn't known whether the defect can turn negative.", "Counting from the valence-band top, the study from r²SCAN+rVV10's energies, in HSE06's gap of 0.3 eV, has (+1/0) not settled.", "At a charge of +2, it has 4 O at 2.03 Å, where Sn had 4 O at 2.20 Å. At a charge of +1, with one unpaired electron and 49% of the atoms' spin on one Zr, it has 4 O at 2.05 Å, where Sn had 4 O at 2.20 Å.", "The defect's own relaxation in DD-RSH-CAM gained 0.01 eV at +2, 0.02 eV at +1 and 0.03 eV at 0.", "At a charge of +2 the defect can capture an electron from the conduction-band bottom, which frees 0.29 eV. The atoms then move, by 1.9 amu^½ Å in mass-weighted distance, and give 0.28 eV to phonons, so the emission peaks at 0.01 eV. Of that relaxation, 0.13 eV is the correction for the cell's size, mostly for the ions' polarisation beyond it. The motion and its forces are only those within the cell. By the forces that set off that motion, the phonons' mean energy is 56 meV, and so the Huang–Rhys factor is 5.1. That makes the band 0.30 eV wide at half its height in the cold, and 0.33 eV at 300 K. The two states' parabolas cross 0.00 eV up, which is the classical barrier to capture without light. Any error in DD-RSH-CAM's gap passes into these energies. Stiff modes rule the phonons' mean energy, so the Huang–Rhys factor is a lower bound. This isn't the light of a transition within Zr's own d or f shells, which wasn't calculated. By these energies so much of what the capture frees goes to phonons that it would hardly give light, so its peak and width are only for information. This hybrid's light, as it's calculated here, wasn't checked against measurement. This capture's relaxation rests on one k-point in the first supercell, and has no usable check on more. ", "Where Zr has a partly filled d or f shell, its levels are less sure, since its starting structures and spins come from semilocal functionals, and a hybrid too can misplace such a shell. That near the valence-band top, and at so high a charge, (+2/+1) may not lie in the gap at all, given the error of the correction for the cell's size.", "These further numbers aren't settled. By DD-RSH-CAM's own states, at +2, +1 and 0, (+1/0) lies 0.28 eV inside the conduction band.", "In our tests on oxides of Zn, Cd or main-group metals, DD-RSH-CAM's gap was usually wider than the measured one, in nine of them by 0.7 eV on average. So this gap may be too wide, and levels may lie nearer one edge or both than is given."]}, "run_times": ["HSE06 single point, with a search for lower states, in our DFT code, 2 runs (48 atoms): 132 to 163 s each on 8 vCPUs (AMD EPYC).", "HSE06 relaxation, with a search for lower states, in our DFT code, 4 runs (48 atoms): 127 to 632 s each on 8 vCPUs (AMD EPYC, Intel Xeon).", "HSE06 band edges of the host in our DFT code (4 atoms): 5 s on 16 vCPUs (AMD EPYC).", "HSE06 relaxation of the host's own cell in our DFT code (4 atoms): 30 s on 8 vCPUs (Intel Xeon).", "HSE06 band edges of the host in our DFT code (4 atoms): 15 s on 8 vCPUs (AMD EPYC).", "DD-RSH-CAM single point, with a search for lower states, in our DFT code, 2 runs (48 atoms): 249 to 701 s each on 8 vCPUs (AMD EPYC, Intel Xeon).", "DD-RSH-CAM relaxation, with a search for lower states, in our DFT code, 4 runs (48 atoms): 233 to 1,294 s each on 8 vCPUs (AMD EPYC, Intel Xeon).", "DD-RSH-CAM band edges of the host in our DFT code (4 atoms): 12 s on 16 vCPUs (AMD EPYC).", "DD-RSH-CAM relaxation of the host's own cell in our DFT code (4 atoms): 20 s on 8 vCPUs (AMD EPYC).", "DD-RSH-CAM band edges of the host in our DFT code (4 atoms): 45 s on 8 vCPUs (Intel Xeon).", "HSE06 single point of a reference in our DFT code, 2 runs (2 atoms): 22 to 41 s each on 8 vCPUs (AMD EPYC).", "r²SCAN+rVV10 single point, with a search for lower states, in our DFT code, 2 runs (48 atoms): 29 to 93 s each on 8 vCPUs (AMD EPYC, Intel Xeon).", "r²SCAN+rVV10 single point of a reference in our DFT code, 2 runs (2 atoms): 4 to 13 s each on 8 vCPUs (Intel Xeon)."]}